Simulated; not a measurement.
{"conductor": "WSi2 (C11b)", "space_group": "I4/mmm (139)", "shape": "a free-standing (101) film with both faces ending in Si that, as cut, lies 0.99 Å above the next layer, of W", "atoms_in_the_bare_cut's_repeat": "W4Si8", "nominal_thickness_nm_at_r²SCAN's_lattice": 1.19, "series": ["The (101) films of WSi2 (C11b) with both faces ending in Si that, as cut, lies 0.99 Å above the next layer, of W", "Conductors' bare films of about 1.15 nm in thickness"], "about": "The ballistic conductance counts the channels that are open along the current, with the atoms at rest. It's the most that this perfect periodic structure could pass, with ideal contacts, and isn't a resistivity: a real line conducts far less once it's longer than a mean free path, and roughness can scatter its surface's states most.", "method": "Plane-wave PAW DFT in VASP, in r²SCAN, PBEsol, RPBE and PBEsol+SOC, at 450 eV, with the datasets Si and W_sv, about 15 Å of vacuum and no dipole correction. The structure is r²SCAN's, and in PBEsol and RPBE it's scaled evenly to that method's own bulk volume, without being relaxed again. PBEsol+SOC adds spin–orbit coupling to PBEsol's converged potential, without further self-consistency. The self-consistent run, which gives the work function, has a Gaussian smearing of 0.06 eV, and k-points that span 60 Å or more. In its fixed potential we took the bands and their slopes at 1820 k-points in r²SCAN, on a mesh that is 3 times as fine near the Fermi level. Our own script then continued each level linearly across its cell of that mesh, found the chemical potential at 300 K, and averaged the number of open channels over the electrons' energies. The bulk's values are calculated likewise, along the same direction. The nominal thickness is that of a layer that holds the conductor's atoms at the bulk's mean volume for an atom. The excess energy is at 0 K, over as much of the bulk crystal as its atoms make. 1 fΩ m² is 10⁻¹⁵ Ω m², and one quantum is 77.5 µS.", "structure_found_by": "It's a flat cut through the crystal. It keeps r²SCAN's bulk lattice along its plane, in the shortest repeat. PBEsol relaxed all its atoms, both as cut and from a shaken start with no symmetry. The shaken one ended no lower, to within 5 meV, so r²SCAN then relaxed the other. Longer repeats and other packings weren't searched, so it needn't be the lowest form, and a real film might reconstruct or break up. r²SCAN's relaxation has 0.1 eV of smearing, and k-points that span 40 Å or more. With those it also tried a start with parallel moments and one with mixed signs. No moment of 0.1 μB stayed that lowers the cell by 3 meV, so the final runs start with no spin.", "tests": "Our sums gave free electrons' exact conductance within 1% in one, two and three dimensions, but they can miscount at a node or a small gap, usually upwards, unless the mesh there is very fine. Several metals' bulk conductances are within about 1% of those that a second code, our DFT code, gave by another method, and CoSi's and CuAl2's within 3%. A finer mesh moved most tested bulks' by at most about 1%. In seven films, of Cu, Ru, Mo, NiAl, MoP, CoSi and NbAs, a cutoff of 600 eV, 5 Å more vacuum, denser k-points or a finer mesh for the bands moved r²SCAN's conductance by at most 1.1%, its excess energy by 0.4% and its work function by 0.03 eV (0.7%). ", "lab_check": "The conductance hasn't been checked against measurements. The work functions missed our check, on 24 clean faces of ten elements, in films of 1.5 nm or more, against Derry, Kern and Worth's recommended values (as arXiv:1902.07811 quotes them). On average r²SCAN's were 0.28 eV (5.9%) off, PBEsol's 0.20 eV (4.2%) and RPBE's 0.41 eV (8.7%), mostly too low, where our mark was 5%. Their changes between faces were 38 to 43% off, against a mark of 35%, though about 89% had the right sign.", "results": {"r²SCAN": {"ballistic_conductance_along": {"[010]": {"in_quanta_of_2e2_over_h_per_nm_of_width": 8.28, "per_area_of_the_cross_section_per_fOhm_m2": 0.539, "the_bulk's_per_fOhm_m2": 0.129, "over_the_bulk's": 4.19, "quanta_with_the_chemical_potential_shifted_by_eV": {"-0.2": 9.04, "-0.1": 8.36, "+0.1": 6.71, "+0.2": 5.31}, "conductivity_over_the_bulk's_if_all_states_had_one_lifetime": 2.33}, "[1-1-1]": {"in_quanta_of_2e2_over_h_per_nm_of_width": 6.71, "per_area_of_the_cross_section_per_fOhm_m2": 0.437, "the_bulk's_per_fOhm_m2": 0.152, "over_the_bulk's": 2.87, "quanta_with_the_chemical_potential_shifted_by_eV": {"-0.2": 7.39, "-0.1": 6.76, "+0.1": 5.79, "+0.2": 5.25}, "conductivity_over_the_bulk's_if_all_states_had_one_lifetime": 1.33}}, "density_of_states_at_the_chemical_potential_per_eV_and_atom_of_the_conductor": 0.435, "the_bulk's_density_of_states": 0.0638, "work_function_eV": 5.11, "excess_energy_eV_per_atom": 0.321, "excess_energy_per_nominal_surface_J_m2": 2.28}, "PBEsol": {"lengths_scaled_by": 0.9988, "ballistic_conductance_along": {"[010]": {"in_quanta_of_2e2_over_h_per_nm_of_width": 8.23, "per_area_of_the_cross_section_per_fOhm_m2": 0.537, "the_bulk's_per_fOhm_m2": 0.136, "over_the_bulk's": 3.96, "quanta_with_the_chemical_potential_shifted_by_eV": {"-0.2": 9.13, "-0.1": 8.44, "+0.1": 6.8, "+0.2": 5.4}, "conductivity_over_the_bulk's_if_all_states_had_one_lifetime": 2.22}, "[1-1-1]": {"in_quanta_of_2e2_over_h_per_nm_of_width": 6.57, "per_area_of_the_cross_section_per_fOhm_m2": 0.429, "the_bulk's_per_fOhm_m2": 0.168, "over_the_bulk's": 2.56, "quanta_with_the_chemical_potential_shifted_by_eV": {"-0.2": 7.57, "-0.1": 6.86, "+0.1": 5.72, "+0.2": 4.88}, "conductivity_over_the_bulk's_if_all_states_had_one_lifetime": 1.14}}, "density_of_states_at_the_chemical_potential_per_eV_and_atom_of_the_conductor": 0.463, "the_bulk's_density_of_states": 0.073, "work_function_eV": 5.08, "excess_energy_eV_per_atom": 0.344, "excess_energy_per_nominal_surface_J_m2": 2.44}, "RPBE": {"lengths_scaled_by": 1.0097, "ballistic_conductance_along": {"[010]": {"in_quanta_of_2e2_over_h_per_nm_of_width": 8.13, "per_area_of_the_cross_section_per_fOhm_m2": 0.525, "the_bulk's_per_fOhm_m2": 0.131, "over_the_bulk's": 4.01, "quanta_with_the_chemical_potential_shifted_by_eV": {"-0.2": 9.19, "-0.1": 8.32, "+0.1": 6.67, "+0.2": 5.11}, "conductivity_over_the_bulk's_if_all_states_had_one_lifetime": 2.26}, "[1-1-1]": {"in_quanta_of_2e2_over_h_per_nm_of_width": 6.45, "per_area_of_the_cross_section_per_fOhm_m2": 0.416, "the_bulk's_per_fOhm_m2": 0.159, "over_the_bulk's": 2.61, "quanta_with_the_chemical_potential_shifted_by_eV": {"-0.2": 7.66, "-0.1": 6.78, "+0.1": 5.6, "+0.2": 4.81}, "conductivity_over_the_bulk's_if_all_states_had_one_lifetime": 1.19}}, "density_of_states_at_the_chemical_potential_per_eV_and_atom_of_the_conductor": 0.468, "the_bulk's_density_of_states": 0.0739, "work_function_eV": 4.94, "excess_energy_eV_per_atom": 0.283, "excess_energy_per_nominal_surface_J_m2": 1.97}, "PBEsol+SOC": {"lengths_scaled_by": 0.9988, "ballistic_conductance_along": {"[010]": {"in_quanta_of_2e2_over_h_per_nm_of_width": 8.1, "per_area_of_the_cross_section_per_fOhm_m2": 0.529, "the_bulk's_per_fOhm_m2": 0.131, "over_the_bulk's": 4.03, "quanta_with_the_chemical_potential_shifted_by_eV": {"-0.2": 9.08, "-0.1": 8.43, "+0.1": 6.52, "+0.2": 5.04}, "conductivity_over_the_bulk's_if_all_states_had_one_lifetime": 2.24}, "[1-1-1]": {"in_quanta_of_2e2_over_h_per_nm_of_width": 6.25, "per_area_of_the_cross_section_per_fOhm_m2": 0.408, "the_bulk's_per_fOhm_m2": 0.164, "over_the_bulk's": 2.49, "quanta_with_the_chemical_potential_shifted_by_eV": {"-0.2": 7.33, "-0.1": 6.7, "+0.1": 5.38, "+0.2": 4.64}, "conductivity_over_the_bulk's_if_all_states_had_one_lifetime": 1.12}}, "density_of_states_at_the_chemical_potential_per_eV_and_atom_of_the_conductor": 0.464, "the_bulk's_density_of_states": 0.073}}, "agreement_on_the_conductance_per_area": {"[010]": {"range_across_methods_as_percent_of_their_mean": 3, "it_is": "above the bulk's in every method"}, "[1-1-1]": {"range_across_methods_as_percent_of_their_mean": 7, "it_is": "above the bulk's in every method"}}, "inside_the_film": {"about": "In r²SCAN. The shares of the conductance along [010] weigh each state by its projections on the atoms' spheres, which favour d orbitals.", "layers": 12, "spacings_of_the_top_layers_in_the_bulk_and_here_A": [[0.995, 0.961], [0.995, 0.87], [0.981, 1.014]], "percent_of_the_conductance_by_layer_from_the_top": [["Si", 3.8], ["W", 24.6], ["Si", 1.0], ["Si", 1.7], ["W", 17.6], ["Si", 1.3], ["Si", 1.3], ["W", 17.6], ["Si", 1.7], ["Si", 1.0], ["W", 24.6], ["Si", 3.8]]}, "structure_in_r²SCAN": {"repeat_A": [[3.2138, 0.0, 0.0], [1.6069, 4.2192, 0.0]], "currents'_directions": {"[010]": [1.0, 0.0, 0.0], "[1-1-1]": [0.356, 0.935, 0.0]}, "atoms_A": [["Si", 1.607, 5.377, 7.607], ["W", 3.214, 3.612, 8.568], ["Si", 3.214, 6.055, 9.438], ["Si", 1.607, 4.246, 10.452], ["W", 0.0, 2.437, 11.481], ["Si", 3.214, 4.853, 12.453], ["Si", 1.607, 3.039, 13.447], ["W", 1.607, 5.454, 14.419], ["Si", 3.214, 3.645, 15.448], ["Si", 3.214, 6.056, 16.462], ["W", 1.607, 4.279, 17.332], ["Si", 0.0, 2.514, 18.293]]}, "run_times": ["r²SCAN relaxation of a bulk crystal, in VASP, 2 runs (3 atoms): 59 to 133 s each on 16 vCPUs (AMD EPYC, Intel Xeon).", "r²SCAN bands of a bulk crystal, in VASP (3 atoms): 1,541 s on 32 vCPUs (Intel Xeon).", "PBEsol relaxation of a bulk crystal, in VASP, 2 runs (3 atoms): 16 to 63 s each on 16 vCPUs (AMD EPYC, Intel Xeon).", "PBEsol bands of a bulk crystal, in VASP (3 atoms): 377 s on 32 vCPUs (Intel Xeon).", "RPBE relaxation of a bulk crystal, in VASP, 2 runs (3 atoms): 25 to 100 s each on 16 vCPUs (AMD EPYC, Intel Xeon).", "RPBE bands of a bulk crystal, in VASP (3 atoms): 729 s on 32 vCPUs (AMD EPYC).", "PBEsol bands with spin–orbit coupling of a bulk crystal, in VASP (3 atoms): 2,118 s on 32 vCPUs (Intel Xeon).", "PBEsol relaxation of a film, in VASP, 2 runs (12 atoms): 328 to 658 s each on 16 vCPUs (AMD EPYC).", "r²SCAN relaxation of a film, in VASP (12 atoms): 614 s on 16 vCPUs (Intel Xeon).", "r²SCAN single point of a film, in VASP, 2 runs (12 atoms): 558 to 586 s each on 16 vCPUs (AMD EPYC, Intel Xeon).", "r²SCAN bands of a film, in VASP (12 atoms): 7,983 s on 16 vCPUs (Intel Xeon).", "r²SCAN single point of a bulk crystal, in VASP (3 atoms): 385 s on 16 vCPUs (Intel Xeon).", "PBEsol bands of a film, in VASP (12 atoms): 6,086 s on 16 vCPUs (Intel Xeon).", "PBEsol single point of a bulk crystal, in VASP (3 atoms): 170 s on 16 vCPUs (Intel Xeon).", "RPBE bands of a film, in VASP (12 atoms): 4,783 s on 16 vCPUs (Intel Xeon).", "RPBE single point of a bulk crystal, in VASP (3 atoms): 290 s on 16 vCPUs (AMD EPYC).", "PBEsol bands with spin–orbit coupling of a film, in VASP (12 atoms): 17,914 s on 16 vCPUs (AMD EPYC)."]}